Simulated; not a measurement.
{"formula": "Cd2ScSbO6", "space_group": "R3", "property": "spin–orbit splittings at the band edges", "method": {"name": "r²SCAN with spin–orbit coupling", "program": "dft", "known_error": "In our tests on 11 semiconductors with no atom heavier than tellurium, r²SCAN's split-off energies were typically 5% under the measured ones (in Carrier and Wei, arXiv:cond-mat/0403409), while its gaps are usually too narrow, and its spin splittings have had only one test against measurement (Sakano et al., arXiv:1205.3005)."}, "notes": ["The bands, and so the gap, were made self-consistent with spin–orbit coupling, with no atom moved.", "The remaining notes are on the crystal's structure and ground state.", "The gap in r²SCAN is typically 20 to 30% too narrow, by our tests."], "values": {"r²SCAN_gap_without_the_coupling_eV": 2.64, "r²SCAN_gap_with_the_coupling_eV": 2.63, "valence_top_at": "Γ", "conduction_bottom_at": "Γ", "valence_spin_splitting_meV": 9, "valence_spin_splitting_coefficient_α_eV_Å": 0.08, "conduction_spin_splitting_meV": 0, "conduction_spin_splitting_coefficient_α_eV_Å": "under 0.05"}, "structure": {"cell": {"a": 5.494, "c": 13.991}, "sites": [["Cd", "3a", 0, 0, 0], ["Cd", "3a", 0, 0, 0.4973], ["Sc", "3a", 0, 0, 0.23], ["Sb", "3a", 0, 0, 0.7271], ["O", "9b", 0.0025, 0.3987, 0.4691], ["O", "9b", 0.0735, 0.7191, 0.3065]], "relaxed_in": "r²SCAN", "starting_structure": "a calculated one from the Alexandria database"}, "ground_state": {"method": "r²SCAN", "program": "dft", "energy_above_hull_meV_per_atom": 0, "magnetic_order": "none"}, "notes_on_the_results": {"notes": ["Without the coupling, neither edge is a threefold level that lies clear of the other bands, so no split-off energy is given.", "Spins at the valence edge: the band's two branches lie 9.0 meV apart. The edge lies 0.056 Å⁻¹ from Γ, where time reversal makes them meet, and under 1 meV higher than the band there. Near Γ they part by 2αk, with a linear coefficient α of 0.08 eV Å along [0 0 1] and next to nothing across it. The spins keep mostly to one axis, along [0 0 1]. Their component along it makes up 100% of their squared length, with each direction of k weighted by its splitting squared. But the spin–orbit field that splits the branches keeps less to one axis than the spins do, since they follow it more fully along some axes than along others. The field's share, which is the largest α² over the sum of α² along α's three principal axes, is 86%, and counts as the overall share. Rashba's pattern makes up 0% of the spins' squared length, with the same weights.", "Spins at the conduction edge: the band's two branches lie within 1 meV of each other. Near Γ they have no splitting that is linear in k, or one with a coefficient under 0.05 eV Å."]}, "run_times": {"this_property": ["r²SCAN+SOC single point with band energies (10 atoms, 98 k-points, with a search for the band edges over many further k-points): 15 s on 16 vCPUs (AMD EPYC)."]}}